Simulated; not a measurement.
{"material": "amorphous SiO₂/largely crystalline HfO₂ with an oxide layer of 75% Ga and 25% Al", "family": "dipole layers between amorphous silica and largely crystalline hafnia", "design": {"dopant": "Al", "codopant": "Ga", "share": 75}, "added_cations_1e14_per_cm2": {"Al": 1.81, "Ga": 5.44}, "method": "Learned potentials made this structure. NEP89 quenched the two films, and PET-MAD relaxed them, and then, with every mass set to 25 u, melted the middle of the stack at 5000 K, held it at 3200 K for 4.5 ps, cooled it to 1400 K in 9 ps and then to 100 K, and relaxed it. r²SCAN at 500 eV (PAW, Γ point, dipole correction) then relaxed it for up to 12 steps, towards 0.12 eV/Å. Atoms tagged 0 stayed where the potentials put them, and those tagged 2 moved as one body. The undoped stacks' and crystalline oxides' values were calculated beforehand in the DFT code, with the same PAW files. A threshold shift is the vacuum step of a blank, which is the same stack with a layer of HfO₂, less this stack's.", "check_against_measurements": "This method missed its check: for six elements, differences between mean shifts were 0.32 V off, where 0.25 was allowed and predicting no change gives 0.44. That supports a large change's direction, and not its size. The other quantities are unchecked. Measured with Al alone, in other stacks: +40 mV for each 10¹⁴/cm² (Suarez-Segovia et al., IEEE Electron Device Letters), and +0.12 V for 0.56 nm of its oxide (Zheng et al., IEEE Transactions on Electron Devices, 2022). No measured shift was compared for Ga.", "limits": "There is no silicon channel, gate metal or fixed charge, and the layer was put at the interface by hand. The potentials have no explicit long-range electrostatics. PET-MAD's energies favour large dipoles more than r²SCAN's do, so it probably exaggerates differences between layers. The slab's free faces can set its gap. The melt's height is fixed by an assumed volume for each oxide, which the added thickness mostly repeats.", "note": "This is one small glass. Its step scatters from glass to glass by 0.6 to 1.2 V, depending on the layer, so only the mean of many is a prediction. A state's shares are as the DFT code divides it among the atoms, and another division would give other shares.", "zero_of_the_shifts": "The blank only adds HfO₂ to HfO₂, which should shift nothing, yet its vacuum step lies 0.26 ± 0.05 V from that of the stack with no layer, for an unknown cause. So the zero of these shifts is unsure by about that much, and those from the blank were mostly more negative than the measured ones.", "threshold_shift_of_all_cells_V": {"mean": 0.098, "standard_error": 0.073, "cells": 128, "mean_from_the_stack_with_no_layer": 0.363}, "r2SCAN": {"vacuum_step_hafnia_less_silica_eV": -1.515, "slab_gap_eV": 4.039, "highest_filled_state_shares": {"Si": 0.0, "O": 0.95, "Hf": 0.05, "Ga": 0.0, "Al": 0.0}, "lowest_empty_state_shares": {"Si": 0.03, "O": 0.56, "Hf": 0.11, "Ga": 0.28, "Al": 0.01}, "threshold_shift_V": -0.326, "largest_force_left_eV_per_angstrom": 0.063, "dopants": {"Al": {"effective_coordination_number": 3.64, "oxygen_bond_angstrom": 1.761, "share_of_its_oxygens_on_Si": 0.5, "share_of_its_oxygens_on_Hf": 0.5}, "Ga": {"effective_coordination_number": 3.91, "oxygen_bond_angstrom": 1.868, "share_of_its_oxygens_on_Si": 0.39, "share_of_its_oxygens_on_Hf": 0.61}}, "Si_O_Si_bridges": 43, "oxygens_on_one_Si": 10, "O_O_bonds": 0}, "structure_from_the_learned_potentials": {"cell_angstrom": [10.5, 10.5, 29.0], "elements": "Si O O O O Si Si O O O Si O Si O O Si Si O Si Si O O O O O O O Si O O Si O O O O O O O Si O Si Si O O Si O Si O O O O Si O O O O Si O O O Si O O Si O O Si O O Si Si Si O O O O Hf O O Hf Hf O O O O O Hf O O O O O Hf O O O Hf O O O O O O Hf O O Hf Hf Hf O O O O O Hf O O Hf Hf Hf O O Hf O O Hf O O O O Hf Hf O O Hf O Hf O Hf Hf O Hf Hf O O Ga O Ga O O Ga O O Ga O O Al O Al Ga Ga O O O", "tags": "11111010010010001101010101001101001111001001101010010010000111100101101111211121121112111212112221221111212212122111111222222121212211222212222211111111111111111111", "positions_angstrom": [[4.729, 9.523, 15.147], [6.728, 7.618, 12.286], [1.684, 8.143, 11.265], [8.495, 9.415, 13.101], [9.155, 0.933, 14.491], [1.683, 9.349, 6.175], [9.209, 6.816, 9.843], [3.358, 4.165, 8.77], [4.925, 0.256, 5.932], [8.697, 8.066, 10.716], [9.61, 0.079, 6.359], [5.833, 0.377, 8.399], [3.887, 2.92, 11.753], [0.012, 7.313, 9.051], [5.95, 8.423, 5.603], [5.747, 9.278, 8.669], [8.552, 2.317, 10.277], [2.555, 3.575, 12.333], [7.364, 8.308, 6.447], [4.115, 0.139, 12.595], [2.105, 6.207, 8.018], [0.071, 4.574, 12.831], [8.967, 1.576, 6.181], [6.842, 2.146, 13.369], [4.511, 8.769, 7.724], [5.561, 8.682, 10.118], [7.072, 8.589, 8.03], [4.584, 9.181, 6.13], [8.502, 0.973, 11.16], [3.042, 10.321, 11.472], [1.116, 0.447, 8.48], [4.279, 1.709, 12.761], [8.209, 4.13, 6.871], [3.106, 8.949, 5.452], [7.087, 2.712, 16.22], [2.301, 6.239, 12.937], [7.384, 3.265, 10.897], [5.602, 10.038, 12.264], [8.014, 2.541, 7.103], [8.266, 6.064, 8.772], [9.158, 5.352, 13.495], [0.682, 6.831, 7.646], [0.907, 7.991, 6.568], [0.678, 10.124, 12.726], [5.531, 8.5, 11.706], [1.533, 2.036, 8.465], [8.292, 8.049, 12.294], [8.243, 2.182, 8.675], [1.383, 4.924, 10.249], [2.145, 10.183, 7.487], [6.48, 2.259, 6.695], [1.514, 9.758, 11.409], [10.131, 0.107, 7.916], [10.202, 5.732, 6.99], [5.217, 3.89, 12.066], [7.892, 6.78, 6.278], [8.597, 5.654, 7.222], [3.987, 2.076, 7.505], [8.492, 9.428, 6.039], [9.483, 5.611, 10.879], [0.094, 4.469, 11.08], [3.468, 6.381, 10.397], [10.003, 3.058, 10.575], [5.31, 1.259, 7.136], [0.48, 10.253, 5.481], [3.642, 2.274, 10.253], [3.064, 2.584, 8.703], [1.026, 10.4, 10.0], [4.166, 7.899, 12.259], [2.675, 5.5, 9.338], [2.852, 7.124, 11.746], [6.776, 3.504, 12.366], [5.402, 7.972, 17.849], [5.366, 5.287, 16.987], [1.977, 9.285, 21.735], [10.182, 8.443, 15.504], [7.29, 9.182, 18.107], [2.427, 7.752, 17.655], [8.975, 9.285, 21.733], [3.768, 9.316, 18.402], [2.1, 6.534, 19.338], [3.727, 8.959, 23.547], [2.539, 4.392, 15.203], [6.048, 10.484, 15.164], [3.756, 9.894, 16.41], [1.972, 1.312, 21.533], [0.04, 4.323, 17.873], [0.26, 5.413, 19.835], [3.739, 7.978, 19.873], [5.476, 4.033, 21.733], [0.147, 0.227, 19.938], [8.977, 4.037, 21.736], [5.392, 6.694, 19.532], [2.398, 2.198, 17.56], [3.725, 1.266, 23.487], [0.225, 6.518, 23.498], [3.727, 10.398, 22.017], [7.388, 2.569, 19.287], [7.226, 6.517, 23.493], [1.977, 4.037, 21.732], [7.609, 7.511, 16.482], [5.586, 10.452, 18.128], [3.718, 0.482, 19.83], [5.626, 1.433, 19.414], [0.228, 3.707, 23.546], [7.332, 7.724, 19.5], [5.476, 7.813, 23.123], [0.225, 10.4, 22.018], [6.841, 4.068, 18.035], [7.224, 3.707, 23.548], [10.009, 3.042, 16.536], [0.225, 8.961, 23.546], [8.974, 1.313, 21.536], [3.801, 5.427, 19.893], [3.469, 3.87, 16.863], [6.659, 5.147, 19.746], [0.11, 2.663, 19.169], [9.007, 1.313, 19.377], [9.329, 6.944, 19.3], [8.975, 7.813, 23.124], [8.977, 6.564, 21.539], [3.727, 6.517, 23.495], [5.475, 2.561, 23.123], [5.473, 1.312, 21.537], [0.225, 1.267, 23.49], [1.739, 1.336, 19.376], [7.224, 8.958, 23.548], [0.592, 7.928, 19.505], [5.474, 6.56, 21.54], [5.056, 7.957, 15.036], [8.976, 2.562, 23.122], [1.975, 7.814, 23.127], [1.091, 0.001, 15.809], [8.641, 5.019, 18.176], [0.226, 5.152, 22.024], [5.477, 9.283, 21.731], [3.727, 5.151, 22.022], [7.226, 1.266, 23.494], [0.667, 8.753, 17.392], [7.226, 5.149, 22.021], [1.974, 6.564, 21.542], [1.976, 2.562, 23.119], [7.227, 10.4, 22.02], [3.726, 3.708, 23.547], [8.552, 0.61, 17.528], [8.106, 0.711, 12.922], [2.054, 4.886, 17.926], [5.853, 1.815, 15.145], [7.766, 4.592, 13.096], [7.353, 0.036, 19.88], [2.651, 0.92, 16.16], [3.668, 10.033, 14.015], [4.998, 2.999, 18.318], [10.432, 9.981, 14.396], [4.101, 2.171, 15.651], [1.903, 10.206, 18.226], [2.03, 4.672, 13.565], [9.248, 8.76, 18.194], [9.251, 6.986, 15.966], [8.778, 1.809, 16.092], [5.845, 6.959, 16.296], [9.332, 5.472, 15.078], [10.34, 6.612, 17.365], [9.122, 6.917, 13.08]]}, "structure_after_r2SCAN": {"cell_angstrom": [10.5, 10.5, 29.0], "elements": "Si O O O O Si Si O O O Si O Si O O Si Si O Si Si O O O O O O O Si O O Si O O O O O O O Si O Si Si O O Si O Si O O O O Si O O O O Si O O O Si O O Si O O Si O O Si Si Si O O O O Hf O O Hf Hf O O O O O Hf O O O O O Hf O O O Hf O O O O O O Hf O O Hf Hf Hf O O O O O Hf O O Hf Hf Hf O O Hf O O Hf O O O O Hf Hf O O Hf O Hf O Hf Hf O Hf Hf O O Ga O Ga O O Ga O O Ga O O Al O Al Ga Ga O O O", "tags": "11111010010010001101010101001101001111001001101010010010000111100101101111211121121112111212112221221111212212122111111222222121212211222212222211111111111111111111", "positions_angstrom": [[4.829, 9.565, 15.006], [6.767, 7.594, 12.283], [1.732, 8.152, 11.238], [8.538, 9.42, 13.055], [9.263, 0.972, 14.369], [1.683, 9.349, 6.175], [9.21, 6.812, 9.836], [3.358, 4.165, 8.77], [4.925, 0.256, 5.932], [8.7, 8.066, 10.696], [9.61, 0.079, 6.359], [5.833, 0.377, 8.399], [3.945, 2.937, 11.709], [0.012, 7.313, 9.051], [5.95, 8.423, 5.603], [5.747, 9.278, 8.669], [8.576, 2.319, 10.254], [2.604, 3.574, 12.28], [7.364, 8.308, 6.447], [4.19, 0.147, 12.482], [2.105, 6.207, 8.018], [0.115, 4.561, 12.782], [8.967, 1.576, 6.181], [6.914, 2.167, 13.289], [4.511, 8.769, 7.724], [5.573, 8.621, 10.094], [7.072, 8.589, 8.03], [4.584, 9.181, 6.13], [8.522, 0.968, 11.111], [3.13, 10.309, 11.352], [1.116, 0.447, 8.48], [4.356, 1.709, 12.678], [8.209, 4.13, 6.871], [3.106, 8.949, 5.452], [7.225, 2.755, 16.086], [2.313, 6.239, 12.9], [7.425, 3.294, 10.852], [5.672, 10.026, 12.183], [8.014, 2.541, 7.103], [8.266, 6.064, 8.772], [9.216, 5.355, 13.442], [0.682, 6.831, 7.646], [0.907, 7.991, 6.568], [0.784, 10.191, 12.665], [5.573, 8.469, 11.684], [1.533, 2.036, 8.465], [8.324, 8.049, 12.276], [8.243, 2.182, 8.675], [1.38, 4.932, 10.224], [2.145, 10.183, 7.487], [6.48, 2.259, 6.695], [1.592, 9.767, 11.359], [10.131, 0.107, 7.916], [10.202, 5.732, 6.99], [5.262, 3.921, 12.031], [7.892, 6.78, 6.278], [8.597, 5.654, 7.222], [3.987, 2.076, 7.505], [8.492, 9.428, 6.039], [9.485, 5.605, 10.872], [0.101, 4.464, 11.048], [3.493, 6.363, 10.39], [10.028, 3.051, 10.541], [5.31, 1.259, 7.136], [0.48, 10.253, 5.481], [3.687, 2.272, 10.224], [3.064, 2.584, 8.703], [1.036, 10.397, 9.983], [4.207, 7.883, 12.244], [2.675, 5.5, 9.338], [2.886, 7.125, 11.726], [6.824, 3.534, 12.316], [5.556, 8.033, 17.675], [5.518, 5.35, 16.848], [2.144, 9.332, 21.546], [10.342, 8.484, 15.367], [7.46, 9.233, 17.929], [2.598, 7.794, 17.492], [9.143, 9.332, 21.544], [3.932, 9.366, 18.253], [2.261, 6.579, 19.166], [3.894, 9.006, 23.359], [2.616, 4.389, 15.115], [6.153, 10.52, 14.997], [3.883, 9.961, 16.275], [2.14, 1.36, 21.344], [0.202, 4.379, 17.687], [0.42, 5.453, 19.657], [3.911, 8.013, 19.709], [5.643, 4.08, 21.545], [0.306, 0.27, 19.756], [9.144, 4.084, 21.548], [5.557, 6.732, 19.347], [2.552, 2.253, 17.422], [3.893, 1.313, 23.299], [0.392, 6.565, 23.309], [3.895, 10.445, 21.828], [7.56, 2.616, 19.092], [7.394, 6.564, 23.304], [2.144, 4.084, 21.543], [7.756, 7.573, 16.305], [5.756, 10.513, 17.937], [3.892, 0.534, 19.652], [5.798, 1.479, 19.23], [0.396, 3.754, 23.358], [7.485, 7.766, 19.319], [5.643, 7.86, 22.935], [0.392, 10.447, 21.829], [7.011, 4.118, 17.861], [7.392, 3.754, 23.36], [10.164, 3.069, 16.372], [0.392, 9.008, 23.358], [9.141, 1.36, 21.348], [3.971, 5.456, 19.706], [3.631, 3.922, 16.741], [6.832, 5.193, 19.574], [0.261, 2.704, 18.98], [9.175, 1.362, 19.203], [9.478, 6.982, 19.129], [9.143, 7.86, 22.935], [9.144, 6.611, 21.35], [3.895, 6.564, 23.307], [5.643, 2.608, 22.934], [5.641, 1.359, 21.348], [0.393, 1.314, 23.301], [1.892, 1.38, 19.211], [7.392, 9.005, 23.359], [0.751, 7.97, 19.326], [5.641, 6.607, 21.351], [5.161, 8.004, 14.897], [9.143, 2.609, 22.934], [2.142, 7.861, 22.938], [1.215, 0.076, 15.706], [8.803, 5.07, 18.002], [0.394, 5.199, 21.835], [5.644, 9.33, 21.542], [3.894, 5.198, 21.833], [7.394, 1.313, 23.305], [0.836, 8.795, 17.247], [7.394, 5.196, 21.833], [2.142, 6.611, 21.354], [2.144, 2.609, 22.93], [7.395, 10.447, 21.831], [3.893, 3.755, 23.358], [8.696, 0.638, 17.364], [8.157, 0.702, 12.864], [2.209, 4.932, 17.78], [5.972, 1.847, 15.038], [7.813, 4.612, 13.059], [7.517, 0.084, 19.702], [2.783, 0.986, 16.02], [3.729, 10.049, 13.9], [5.161, 3.052, 18.157], [10.554, 10.041, 14.32], [4.235, 2.226, 15.519], [2.066, 10.246, 18.086], [2.059, 4.664, 13.504], [9.404, 8.794, 18.024], [9.398, 7.036, 15.819], [8.911, 1.858, 15.956], [5.995, 7.021, 16.136], [9.432, 5.47, 15.018], [10.504, 6.654, 17.199], [9.178, 6.932, 13.059]]}, "run_times": ["melt and quench of 2 cells with the learned potential PET-MAD, 64 runs (164 atoms): 2,758 to 4,999 s each on 4 vCPUs (AMD EPYC, Intel Xeon).", "r²SCAN relaxation, 128 runs (164 atoms): 114 to 558 s each on 16 vCPUs (AMD EPYC, Intel Xeon).", "HSE06 single point, 4 runs (164 atoms): 427 to 525 s each on 16 vCPUs (AMD EPYC)."]}